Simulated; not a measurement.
{"formula": "YbCo5P3", "space_group": "Pnma", "property": "orbital make-up of the electronic states", "method": {"name": "r²SCAN, with Löwdin's projections of the states", "program": "our DFT code", "known_error": "In our tests on 61 crystals, our DFT code and VASP agreed within 0.05 eV on a centre and 1 point on a share nine times in ten, but another choice of orbitals often changes a share by 10 to 60% of itself, and typically moves a centre by 0.1 eV, or by 0.3 for an early metal's d and 0.7 for a metal's p."}, "notes": ["Our DFT code projects the states on free atoms' orbitals, made orthogonal by Löwdin's method, and our own script averages over energy, so counts and shares are approximate.", "A shell's centre is the mean energy of the middle 80% of its filled states, over all its element's atoms, and its marks are the means around their 10% and 90% points. Its count includes its share of the bonds, so a formally empty shell has one too.", "Energies are from the Fermi level, and states are counted down to −12 eV, or −17 for Yb 5d and P 3p. A shell may have gaps between its marks, so its centre is a mean and needn't be a level. Weight in a distant band can pull a mark far out, and the centre too.", "Densities of states are of both spins, and are converged to about 5%, except beside narrow peaks and in dips. Those at the Fermi level are averaged over about 0.1 eV, so beside a steep edge they take in its tail.", "The rest of the states lies in shells that aren't named, such as most elements' outer s, or in no orbital, as between the atoms. Most metals' empty p shells aren't projected on, so their neighbours' counts and shares take in part of that weight.", "The d shell of Yb is wide enough to take in part of the neighbours' states, so its weight in the filled states and at the Fermi level can be too high.", "These states are calculated without spin–orbit coupling, which would split Yb 4f.", "The remaining notes are on the crystal's structure and ground state.", "r²SCAN binds trivalent Yb too weakly, by about 0.6 eV for each Yb atom beyond its usual error, and divalent YbCl₂ by 0.4, in our tests against measurement. It also puts Yb's filled 4f levels too high, which narrows the gap of a compound of divalent Yb or closes it.", "r²SCAN can give a metal moments that are too large, or that the real one lacks, and can choose the wrong order."], "caution": "The crystal's structure or ground state is in some doubt; see the notes after the results.", "values": {"filled_shells": {"Yb 5d": {"electrons_per_atom": 2.5, "centre_eV": null, "lower_mark_eV": null, "upper_mark_eV": -0.8}, "Yb 4f": {"electrons_per_atom": 13.6, "centre_eV": -0.73, "lower_mark_eV": -1.2, "upper_mark_eV": -0.3}, "Co 3d": {"electrons_per_atom": 7.9, "centre_eV": -2.23, "lower_mark_eV": -4.8, "upper_mark_eV": -0.8}, "P 3p": {"electrons_per_atom": 3.7, "centre_eV": -5.35, "lower_mark_eV": -7.2, "upper_mark_eV": -2.7}}, "states_at_the_fermi_level_per_eV_per_atom": 0.58, "mean_states_per_eV_per_atom_in_ranges_from_the_fermi_level": {"−1.5 to 0 eV": 2.06, "−0.3 to 0 eV": 0.76, "0 to 0.3 eV": 0.5, "0 to 1.5 eV": 0.56}, "shares_at_the_fermi_level_percent": {"Yb 4f": 48, "Co 3d": 39, "P 3p": 6, "Yb 5d": 4, "the rest": 3}, "states_at_the_fermi_level_per_eV_per_atom_of_its_element": {"Yb 5d": 0.21, "Yb 4f": 2.48, "Co 3d": 0.41, "P 3p": 0.11}}, "structure": {"cell": {"a": 11.65, "b": 3.62, "c": 10.139}, "sites": [["Yb", "4c", 0.2027, 0.25, 0.0824], ["Co", "4c", 0.1745, 0.25, 0.7799], ["Co", "4c", 0.198, 0.25, 0.3808], ["Co", "4c", 0.4337, 0.25, 0.9656], ["Co", "4c", 0.4875, 0.25, 0.595], ["Co", "4c", 0.4868, 0.25, 0.2086], ["P", "4c", 0.1149, 0.25, 0.5799], ["P", "4c", 0.3656, 0.25, 0.7686], ["P", "4c", 0.3914, 0.25, 0.3994]], "relaxed_in": "r²SCAN", "starting_structure": "a calculated one from the Materials Project"}, "ground_state": {"method": "r²SCAN", "program": "our DFT code", "energy_above_hull_meV_per_atom": 0, "magnetic_order": "ferromagnetic"}, "notes_on_the_results": {"notes": ["Part of Yb 5d lies far down, among the s bands, which pull its lower mark down to −12.4 eV, and can pull its centre too, which comes out at −4.94 eV, so neither is given as a value.", "Within 1.5 eV of the Fermi level the density of states, per eV and atom and averaged over about 0.1 eV, is highest (4.44) at −0.80 eV. It stays above half of that from −1.03 to −0.63 eV. Within 1.5 eV of the Fermi level it is lowest (0.47) at +0.95 eV.", "The remaining notes are on the crystal's structure and ground state.", "Spin–orbit coupling takes the ground state's density of states at the Fermi level from 0.58 to 0.78 per eV per atom. So large a change may come from a sharp peak, and is then unreliable."]}, "run_times": {"this_property": ["Our DFT code, r²SCAN single point with density of states (36 atoms, 120 k-points, 756-point k-mesh for the density of states, spin-polarised): 27 min on 16 vCPUs (Intel Xeon)."]}}